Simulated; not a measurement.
{"formula": "CsTlTcF6", "space_group": "P4_2nm", "property": "effective masses", "method": {"name": "r²SCAN without spin–orbit coupling or phonons, as the bare bands' conductivity masses, averaged over each edge's carriers at 300 K", "program": "The DFT code and BoltzTraP2 26.3.1"}, "notes": ["A carrier's mass is the harmonic mean over directions.", "The distance to the next band is the least at one k-point, among the states within 0.1 eV of the edge.", "A density-of-states mass is that of one band with both spins which would hold as many carriers.", "Spin–orbit coupling on its heavy atoms can change the masses markedly.", "The moments are held in their order, which a real crystal may have lost at 300 K. Another order, even of nearly the same energy, can halve or double a heavy mass.", "Values are capped at 50 mₑ. A heavier mass is only rough, and the interpolation's noise can make it far too light.", "Coordinates of k are in the reciprocal axes of the conventional cell.", "The remaining notes are on the crystal's structure and ground state.", "r²SCAN can choose the wrong magnetic order, or give one to a crystal that really has none."], "caution": "Some of these results are doubtful; see the notes after them.", "structure": {"cell": {"a": 5.761, "c": 12.02}, "sites": [["Cs", "2a", 0, 0, 0], ["Tl", "2a", 0, 0, 0.3252], ["Tc", "2a", 0, 0, 0.667], ["F", "4c", 0.1602, 0.1602, 0.5477], ["F", "4c", 0.1699, 0.1699, 0.7818], ["F", "4c", 0.2611, 0.2611, 0.1713]], "relaxed_in": "r²SCAN", "starting_structure": "a calculated one from the Alexandria database"}, "values": {"electron_mass_mₑ": "over 50", "electron_masses_by_direction_mₑ": {"in the ab plane": "over 50", "along c": 35}, "electron_density_of_states_mass_mₑ": 19, "effective_density_of_conduction_states_at_300_K_per_cm3": 2.1e+21, "conduction_bottom_at": "A", "distance_to_the_next_conduction_band_of_its_spin_eV": 0.0, "distance_to_the_conduction_bottom_of_the_other_spin_eV": 0.99, "hole_mass_mₑ": 33, "hole_masses_by_direction_mₑ": {"in the ab plane": 44, "along c": 23}, "hole_density_of_states_mass_mₑ": 17, "effective_density_of_valence_states_at_300_K_per_cm3": 1.8e+21, "valence_top_at": "near k = (0.2, 0.2, 0)", "distance_to_the_next_valence_band_of_its_spin_eV": 0.0, "distance_to_the_valence_top_of_the_other_spin_eV": 1.96}, "ground_state": {"method": "r²SCAN", "program": "dft", "energy_above_hull_meV_per_atom": 59, "magnetic_order": "ferromagnetic", "kind_of_order_is_decided_in_this_method": false}, "notes_on_the_results": {"notes": ["Electrons, whose edge lies at A: 76 mₑ in the ab plane and 34.8 along c, with a harmonic mean of 55. Their density-of-states mass, that of one band with both spins which would hold as many carriers as all their valleys do, is 19.3 mₑ. At the edge's own wavevector, the next band of its spin lies 0.02 eV higher. Among the states within 0.1 eV of the edge, that vertical distance falls to zero. The other spin's edge lies about 0.99 eV higher.", "The remaining notes are on the crystal's structure and ground state.", "The magnetic order is undecided, since the lowest states are too close to rank with confidence.", "The gap depends on the order: in r²SCAN and on the same k-points, another state, with opposed spins and no net moment, has a gap that is 0.05 eV wider.", "Without a U, the gap in r²SCAN of a compound with moments on an open d shell can be several times too narrow."], "on_the_method": {"known_error": "We have no test on magnets or on bands as narrow as its electrons' and holes', whose masses depend strongly on the functional, and whose real carriers often hop as small polarons."}}, "run_times": {"this_property": ["r²SCAN single point with band energies, 6 runs (18 atoms, 100 k-points, spin-polarised): from 15 s (bands at 2 k-points) to 2.8 min (bands at 320 k-points) on 16 vCPUs, summing to 5.8 min.", "BoltzTraP2, band interpolation and Boltzmann transport (18 atoms, 12 bands, 91 irreducible k-points): 4 s on 4 vCPUs (AMD EPYC).", "Together these used 94 vCPU-minutes."]}}